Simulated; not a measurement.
{"title": "On bare bixbyite Sc₂O₃(111), Al(CH₃)₃ converts the oxide: one Sc atom leaves with CH₃ ligands, and the rest of the reagent stays", "sort": "conversion", "process": "A model of a step in thermal atomic layer etching. Materials and reagents are varied systematically, so this pair needn't be a known or workable etch.", "surface": "bare bixbyite Sc₂O₃(111). The reacting atom is one of the top Sc atoms, chosen for its low coordination. It starts with 5 O as neighbours.", "notation": "Each energy is that of its equation's right side less the left, so it's negative where energy is released. What isn't in square brackets is a gas.", "series": [{"series": "On oxides, Al(CH₃)₃ converts the oxide: a metal atom leaves with CH₃ ligands, and the rest of the reagent stays", "what_changes": "the surface", "here": "bare bixbyite Sc₂O₃(111)"}, {"series": "On the (111) face of a bixbyite oxide, Al(CH₃)₃ converts the oxide: a metal atom leaves with CH₃ ligands, and the rest of the reagent stays", "what_changes": "the compound", "here": "Sc₂O₃"}, {"series": "On bare bixbyite Sc₂O₃(111), a reagent converts the oxide: one Sc atom leaves with CH₃ ligands, and the rest of the reagent stays", "what_changes": "the reagent", "here": "Al(CH₃)₃"}, {"series": "On bare bixbyite Sc₂O₃(111), M(CH₃)₃ converts the oxide: one Sc atom leaves with CH₃ ligands, and the rest of the reagent stays", "what_changes": "the central atom M", "here": "Al"}], "method": {"slab": "The slab was cut from the crystal, at r²SCAN+rVV10's lattice, as a stoichiometric and nonpolar one whose ending the learned potential PET-MAD chose. Both its sides were relaxed in r²SCAN+rVV10 before its lowest atoms were held. For this record DFT relaxed all but the 34 held atoms of the slab's 120 (Sc₄₈O₇₂), in a periodic cell of 13.88 by 13.88 Å at 60° (1.67 nm²) that is 27.5 Å high.", "dft": "Plane-wave PAW DFT in our DFT code, with a cutoff of 570 eV (around which the plane waves fade out), the Γ point alone, Gaussian smearing of 0.02 eV and a dipole correction. Each gas is one molecule in a box, at the same cutoff. Structures were converged on r²SCAN+rVV10's own forces, to 0.03 eV/Å unless a doubt says otherwise, by our optimiser, in which a learned potential only chooses the next point. Each energy is then a single point with a search for lower electronic states, magnetic ones included. The values in HSE06-D3(BJ), rev-vdW-DF2, RPBE and ωB97M-V are such single points on r²SCAN+rVV10's structures, and not those methods' own minima or saddles. RPBE has no dispersion term, so can put a state that dispersion binds, as it does a large adsorbed molecule, far too high. The values on a finer k-mesh are single points on the same structures.", "search": "Each changed surface was searched with the potential PET-MAD-S 1.6, learned from r²SCAN without spin, with D3(BJ) added, in 432 relaxations from random starts, short hot dynamics, ligands placed anew and hops of anions. Only forms in which every ligand is whole and bonded to some metal atom or the new centre, and no other metal atom has moved by over 1.6 Å, were counted. Those counts include a deeper search, from new starts and with more moves of anions, for the surface with 1 Al in place of its Sc atom. Molecules' shapes and spins were searched with the learned potential OrbMol-v2. DFT relaxed the lowest one or few of each, and its own lowest is given. A lower form may exist."}, "known_errors": ["This sort of step hasn't been checked against measurements on surfaces.", "A search with twice the effort and another seed led DFT to a form of one of the changed surfaces over 0.1 eV lower in 11 of 46 repeated cases (by up to 1.33 eV). Those repeats were made without any deeper search. On halides, slabs with 1.5 to 2.1 times the atoms changed 12 cases' energies by 0.076 eV on average (2.1% of their mean size), and by at most 0.22. VASP, on the same structures and where it found the same total moments, changed 26 cases' energies by 0.035 eV on average (1.3% of their mean size), and by at most 0.18. A finer k-mesh changed 24 cases' energies by 0.007 eV on average (0.2% of their mean size), and by at most 0.08.", "With two or more ligands on the atom, one search alone can miss a far lower form. ", "Molecules and crystals passed our check of the changes between like cases, against measured or tabulated enthalpies, which include the vibrations that these energies lack. r²SCAN+rVV10's mean errors, with their shares of the enthalpies' mean size, were 0.17 eV (5%) for 19 sublimations of halides, 0.10 eV (9%) for 13 gaseous dimers and adducts, 0.31 eV (33%) for 9 gas reactions that each exchange two to four F for Cl (half of it from InF₃ alone) and 0.33 eV (35%) for 4 reactions that form gaseous acetylacetonates. In the first two groups its values mostly lie above the enthalpies. On r²SCAN+rVV10's structures the four shares were 4, 8, 50 and 52% in HSE06-D3(BJ); 11, 10, 39 and 46% in rev-vdW-DF2; 43, 42, 41 and 53% in RPBE; 4, 5, 35 and 24% in ωB97M-V.", "Energies are electronic ones, extrapolated to no smearing, with no zero-point, thermal or entropy terms and no spin–orbit coupling. They hold for this slab and coverage, and the slab's size wasn't varied for this case.", "These are differences between minima. No barrier was calculated, nor any decomposition of the ligands, and each gas is the one written molecule, though some would condense or form larger ones.", "A conversion counts from the free reagent and the bare surface, so it includes the binding of all that stays. The merely adsorbed reagent may lie far lower, so a negative value doesn't show that the oxide is etched."], "values": [{"quantity": "energy of the conversion", "definition": "[the starting surface] + Al(CH₃)₃ → [the surface with 1 Al in place of its Sc atom] + Sc(CH₃)₃", "eV": {"r²SCAN+rVV10": 3.04, "HSE06-D3(BJ)": 3.17, "rev-vdW-DF2": 3.02, "RPBE": 2.81, "ωB97M-V": 3.0, "r²SCAN+rVV10 on a finer k-mesh": 3.04}, "agreement": "The 4 methods with dispersion agree on the sign, and span 0.17 eV, or 6% of r²SCAN+rVV10's value. RPBE, without dispersion, has the same sign as r²SCAN+rVV10."}], "states": {"about": "All of these are r²SCAN+rVV10's, unless a key names another method. An atom's number is its place in the cell, and a bonded neighbour is any atom within about 1.3 times the sum of the covalent radii. A slab's gap and edges are those of the whole thin slab at its k-points, surface states and underside included, so they aren't the material's own. Where a molecule has no bound empty level, its LUMO is a state of its box. The dipole is the whole cell's, and is positive where its positive end is on top. Numbers differ from state to state. Positions are those of the reacting atom, its ligands and their bonded neighbours, or of the atoms around a vacancy, with the vacuum along +z.", "each": [{"state": "the starting surface", "formula": "Sc₄₈O₇₂", "bonded_neighbours_Å": {"Sc23": "O100 2.03, O74 2.04, O104 2.08, O101 2.09, O83 2.23"}, "bonds_that_tie_it_to_the_surface_Å": {"Sc23": [2.03, 2.04, 2.08, 2.09, 2.23]}, "bader_charges_e": {"Sc23": 2.08}, "gap_eV": {"r²SCAN+rVV10": 4.13, "HSE06-D3(BJ)": 5.11}, "band_edges_from_the_vacuum_eV": {"r²SCAN+rVV10": {"highest_filled": -6.4, "lowest_empty": -2.27}, "HSE06-D3(BJ)": {"highest_filled": -7.08, "lowest_empty": -1.97}}, "dipole_e_Å": 0.0, "positions_Å": "Sc23 18.87 11.12 12.78; O74 19.23 11.01 10.78; O83 17.01 12.08 12.01; O100 17.41 9.79 13.26; O101 19.23 13.15 13.15; O104 20.63 10.08 13.15"}, {"state": "Al(CH₃)₃", "formula": "AlC₃H₉", "bonded_neighbours_Å": {"Al1": "C2 1.95, C10 1.95, C6 1.95"}, "bader_charges_e": {"Al1": 2.35, "C10": -0.75}}, {"state": "the surface with 1 Al in place of its Sc atom", "formula": "AlSc₄₇O₇₂", "bonded_neighbours_Å": {"Al120": "O99 1.83, O73 1.83, O103 1.85, O100 1.87"}, "bonds_that_tie_it_to_the_surface_Å": {"Al120": [1.83, 1.83, 1.85, 1.87]}, "bader_charges_e": {"Al120": 2.57}, "gap_eV": {"r²SCAN+rVV10": 3.92, "HSE06-D3(BJ)": 4.9}, "band_edges_from_the_vacuum_eV": {"r²SCAN+rVV10": {"highest_filled": -6.17, "lowest_empty": -2.25}, "HSE06-D3(BJ)": {"highest_filled": -6.85, "lowest_empty": -1.95}}, "dipole_e_Å": 0.02, "positions_Å": "O73 19.21 11.03 10.80; O99 17.62 9.91 13.04; O100 19.23 12.87 13.03; O103 20.53 10.16 13.04; Al120 18.98 11.07 12.62"}, {"state": "Sc(CH₃)₃", "formula": "ScC₃H₉", "bonded_neighbours_Å": {"Sc1": "C2 2.18, C10 2.18, C6 2.18"}, "bader_charges_e": {"Sc1": 1.87, "C2": -0.54, "C6": -0.54, "C10": -0.54}, "homo_lumo_gap_eV": {"r²SCAN+rVV10": 3.4, "HSE06-D3(BJ)": 4.2}, "positions_Å": "Sc1 9.01 8.07 8.26; C2 7.30 7.92 6.91; H3 7.45 8.64 6.10; H4 7.18 6.93 6.44; H5 6.34 8.18 7.37; C6 9.28 10.06 9.11; H7 9.95 10.10 9.97; H8 9.73 10.70 8.33; H9 8.34 10.55 9.40; C10 10.84 7.21 7.45; H11 11.67 7.16 8.17; H12 10.71 6.22 7.01; H13 11.19 7.87 6.64"}]}, "run_times": ["r²SCAN+rVV10 relaxation in our DFT code, with the learned potential PET-MAD choosing the steps, 2 runs (120 atoms): 40 to 74 s each on 16 vCPUs (AMD EPYC, Intel Xeon).", "r²SCAN+rVV10 single point in our DFT code, with a search for lower electronic states, 4 runs (120 atoms): 96 to 1,165 s each on 16 vCPUs (AMD EPYC, Intel Xeon).", "search for low forms with the learned potential PET-MAD and D3(BJ), 4 runs (120 to 122 atoms): 2,216 to 4,871 s each on 16 vCPUs (AMD EPYC).", "search for low forms with the learned potential PET-MAD and D3(BJ) (120 atoms): 2,030 s on 32 vCPUs (Intel Xeon).", "rev-vdW-DF2 single point in our DFT code, with a search for lower electronic states, 2 runs (120 atoms): 44 to 160 s each on 16 vCPUs (AMD EPYC, Intel Xeon).", "RPBE single point in our DFT code, with a search for lower electronic states, 2 runs (120 atoms): 34 to 56 s each on 16 vCPUs (AMD EPYC).", "HSE06-D3(BJ) single point in our DFT code, with a search for lower electronic states (120 atoms): 22 s on one H200.", "ωB97M-V single point in our DFT code, with a search for lower electronic states (120 atoms): 44 s on one H200.", "search for a molecule's low forms with the learned potential OrbMol-v2, 2 runs (13 atoms): 18 to 29 s each on 8 vCPUs (AMD EPYC).", "r²SCAN+rVV10 relaxation of a molecule in our DFT code, with the learned potential OrbMol-v2 choosing the steps, 2 runs (13 atoms): 20 to 45 s each on 16 vCPUs (AMD EPYC).", "r²SCAN+rVV10 single point of a molecule in our DFT code, with a search for lower electronic states, 4 runs (13 atoms): 50 to 278 s each on 8 vCPUs (AMD EPYC, Intel Xeon).", "rev-vdW-DF2 single point of a molecule in our DFT code, with a search for lower electronic states, 2 runs (13 atoms): 33 to 99 s each on 8 vCPUs (AMD EPYC, Intel Xeon).", "RPBE single point of a molecule in our DFT code, with a search for lower electronic states, 2 runs (13 atoms): 19 to 89 s each on 8 vCPUs (AMD EPYC, Intel Xeon).", "HSE06-D3(BJ) single point of a molecule in our DFT code, with a search for lower electronic states (13 atoms): 41 s on 8 vCPUs (AMD EPYC).", "a run of our DFT code that needed more memory (13 atoms): 31 s on 8 vCPUs (AMD EPYC).", "ωB97M-V single point of a molecule in our DFT code, with a search for lower electronic states (13 atoms): 19 s on one H200.", "HSE06-D3(BJ) single point in our DFT code, with a search for lower electronic states (120 atoms): 953 s on 16 vCPUs (Intel Xeon).", "ωB97M-V single point in our DFT code, with a search for lower electronic states (120 atoms): 1,951 s on 16 vCPUs (Intel Xeon).", "HSE06-D3(BJ) single point of a molecule in our DFT code, with a search for lower electronic states (13 atoms): 73 s on 16 vCPUs (Intel Xeon).", "ωB97M-V single point of a molecule in our DFT code, with a search for lower electronic states (13 atoms): 93 s on 16 vCPUs (AMD EPYC)."]}